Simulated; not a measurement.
{"formula": "BaAs", "space_group": "P-62m", "property": "phonon spectrum", "method": {"name": "harmonic phonons by finite displacements in r²SCAN+rVV10", "program": "The DFT code for the forces and phonopy 4.13 for the interpolation, with our own scripts for the force constants and sums", "known_error": "In our tests of r²SCAN on insulators without moments, the highest optical frequency at Γ, without any longitudinal shift, was typically 1.3% from the measured one (91 crystals) and the entropy at 298 K 1.2% (62), with nine in ten within about 6 and 4%, but one soft polar mode was 30% too low."}, "notes": ["The force constants are from frozen waves at 4 distinct wavevectors, on a superlattice that is at least 13 Å across.", "The LO–TO splitting is from Born charges and ε∞ found by perturbation theory with r²SCAN.", "The sums over the modes are given whether or not the crystal survives to each temperature, and leave out anharmonicity and thermal expansion.", "An instability between the calculated wavevectors could be missed, as could a weak one to a uniform strain.", "The Debye temperature is that of a Debye spectrum with the same mean frequency, and can lie far from the usual one, which rests on the sound waves.", "The dispersion's lines are in the reciprocal axes of the conventional cell, and run from Γ up to the wave that doubles the primitive cell. A point with * is interpolated, which is least sure for the lowest branches, and can make a real mode imaginary. At ζ = 0 the longitudinal modes have their shift for that direction."], "caution": "The crystal's structure or ground state is in some doubt; see the notes after the results.", "values": {"has_imaginary_modes": false, "highest_frequency_cm-1": 248, "optical_frequencies_at_gamma_cm-1": [67, 67, 73, 73, 75, 80, 80, 80, 83, 83, 83, 86, 88, 88, 96, 96, 99, 113, 113, 113, 114, 114, 120, 120, 127, 127, 134, 134, 140, 140, 207, 210, 246], "frequencies_at_zone_boundary_cm-1": {"M": [41, 43, 43, 47, 49, 61, 67, 70, 75, 77, 79, 82, 82, 86, 89, 89, 90, 90, 93, 97, 102, 102, 111, 117, 119, 121, 122, 130, 137, 137, 140, 154, 159, 208, 209, 246], "L": [42, 48, 54, 54, 59, 62, 62, 66, 66, 68, 68, 69, 87, 92, 92, 97, 99, 99, 106, 108, 110, 111, 121, 122, 122, 126, 128, 128, 133, 134, 137, 140, 140, 212, 213, 248], "A": [49, 49, 57, 57, 66, 67, 67, 68, 68, 75, 75, 75, 77, 79, 79, 88, 91, 102, 102, 109, 109, 120, 120, 125, 127, 127, 127, 132, 132, 132, 132, 139, 139, 211, 215, 248]}, "dispersion_cm-1": {"(ζ, 0, 0)": {"ζ = 0": [0, 0, 0, 67, 67, 73, 73, 75, 80, 80, 80, 83, 83, 84, 87, 88, 88, 96, 96, 99, 113, 113, 113, 114, 114, 121, 121, 127, 128, 134, 137, 140, 169, 207, 210, 246], "ζ = 1/4*": [19, 24, 37, 61, 63, 65, 67, 72, 75, 77, 79, 82, 83, 86, 87, 89, 90, 94, 97, 100, 104, 107, 111, 116, 116, 121, 122, 129, 134, 138, 139, 143, 166, 207, 210, 246], "ζ = 1/2": [41, 43, 43, 47, 49, 61, 67, 70, 75, 77, 79, 82, 82, 86, 89, 89, 90, 90, 93, 97, 102, 102, 111, 117, 119, 121, 122, 130, 137, 137, 140, 154, 159, 208, 209, 246]}, "(ζ, ζ, 0)": {"ζ = 0": [0, 0, 0, 67, 67, 73, 73, 75, 80, 80, 80, 83, 83, 84, 87, 88, 88, 96, 96, 99, 113, 113, 113, 114, 114, 121, 121, 127, 128, 134, 137, 140, 169, 207, 210, 246], "ζ = 1/3*": [37, 39, 39, 48, 51, 51, 76, 78, 78, 79, 79, 83, 83, 83, 83, 91, 91, 92, 96, 96, 100, 100, 102, 110, 119, 119, 123, 135, 135, 139, 151, 151, 154, 209, 209, 246], "ζ = 1/2": [41, 43, 43, 47, 49, 61, 67, 70, 75, 77, 79, 82, 82, 86, 89, 89, 90, 90, 93, 97, 102, 102, 111, 117, 119, 121, 122, 130, 137, 137, 140, 154, 159, 208, 209, 246]}, "(0, 0, ζ)": {"ζ = 0": [0, 0, 0, 67, 67, 73, 73, 75, 80, 80, 80, 83, 83, 83, 88, 88, 88, 96, 96, 111, 113, 113, 114, 114, 121, 121, 127, 127, 134, 134, 139, 140, 140, 207, 210, 246], "ζ = 1/4*": [28, 28, 42, 66, 66, 69, 71, 71, 75, 75, 78, 78, 80, 81, 81, 91, 92, 104, 104, 104, 110, 114, 117, 117, 123, 123, 129, 129, 133, 133, 136, 140, 140, 209, 213, 247], "ζ = 1/2": [49, 49, 57, 57, 66, 67, 67, 68, 68, 75, 75, 75, 77, 79, 79, 88, 91, 102, 102, 109, 109, 120, 120, 125, 127, 127, 127, 132, 132, 132, 132, 139, 139, 211, 215, 248]}}, "density_of_states": {"bin_width_cm-1": 20, "percent_of_modes": [0, 3, 10, 21, 17, 17, 20, 5, 0, 0, 6, 0, 3]}, "mean_frequency_cm-1": 105, "mean_frequency_by_element_cm-1": {"Ba": 87, "As": 124}, "debye_temperature_of_the_mean_frequency_K": 202, "widest_gap_cm-1": 38, "branch_groups": [{"branches": 33, "range_cm-1": [0, 169], "kinetic_energy_percent": {"Ba": 54, "As": 46}}, {"branches": 2, "range_cm-1": [207, 215], "kinetic_energy_percent": {"As": 99}}, {"branches": 1, "range_cm-1": [246, 248], "kinetic_energy_percent": {"As": 99}}], "zero_point_energy_meV_per_atom": 19.6, "vibrational_free_energy_meV_per_atom": {"50 K": 18, "100 K": 11, "200 K": -18, "298 K": -59, "600 K": -228, "1000 K": -512}, "vibrational_entropy_J_per_K_mol_atoms": {"50 K": 7.7, "100 K": 19.5, "200 K": 35.0, "298 K": 44.5, "600 K": 61.7, "1000 K": 74.4}, "isochoric_heat_capacity_J_per_K_mol_atoms": {"50 K": 13.1, "100 K": 20.4, "200 K": 23.6, "298 K": 24.3, "600 K": 24.8, "1000 K": 24.9}, "isochoric_specific_heat_at_298_K_J_per_g_K": 0.229, "mean_on_site_force_constant_N_per_m": {"Ba": 68, "As": 80}, "rms_displacement_along_one_axis_at_298_K_Å": {"Ba": 0.109, "As": 0.115}, "rms_displacement_along_one_axis_at_0_K_Å": {"Ba": 0.041, "As": 0.047}, "rms_displacement_by_axis_at_298_K_Å": {"Ba": {"c": 0.111, "perpendicular to c": 0.108}, "As": {"c": 0.106, "perpendicular to c": 0.119}}}, "structure": {"cell": {"a": 8.707, "c": 6.535}, "sites": [["Ba", "3f", 0.3066, 0, 0], ["Ba", "3g", 0.6424, 0, 0.5], ["As", "2e", 0, 0, 0.3108], ["As", "4h", "1/3", "2/3", 0.1951]], "relaxed_in": "r²SCAN+rVV10", "starting_structure": "a calculated one, made by putting other elements into a structure from the Materials Project or the Crystallography Open Database and relaxing it with the learned potential PET-OMat"}, "ground_state": {"method": "r²SCAN+rVV10", "program": "dft", "energy_above_hull_meV_per_atom": 1, "magnetic_order": "none"}, "notes_on_the_results": {"notes": ["The optical frequencies at Γ are without the shift of the longitudinal modes, which takes none above the highest.", "The zone's boundary is listed only where a wave doubles the cell. The softest mode there has 63% of its kinetic energy on Ba and 37% on As, and moves the atoms mostly perpendicular to c.", "The remaining notes are on the crystal's structure and ground state.", "At its size, the gap in r²SCAN+rVV10 is typically 20 to 40% too narrow, by our tests, and can be under half the real one."]}, "run_times": {"this_property": ["r²SCAN+rVV10 single point, 34 runs: from 16 s (12 atoms, 288 k-points) to 2.1 min (24 atoms, 144 k-points) on 16 vCPUs (AMD EPYC), summing to 52 min.", "r²SCAN DFPT permittivity and Born charges with their ground state (12 atoms, 150 k-points, further k-points of its own for the field's response): 77 s on 16 vCPUs (AMD EPYC).", "phonopy, phonon spectrum and thermal properties from given force constants (12 atoms): 2 s on 4 vCPUs (AMD EPYC).", "phonopy, phonon density of states from given force constants (12 atoms): 2 s on 4 vCPUs (AMD EPYC).", "phonopy, phonon dispersion from given force constants (12 atoms): 1 s on 4 vCPUs (AMD EPYC).", "Together these used 14 vCPU-hours."]}}